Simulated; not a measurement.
{"formula": "Nb2CS", "space_group": "P6_3/mmc", "property": "vacancy", "of": {"defect": "S vacancy", "charge": 0}, "method": {"name": "r²SCAN supercell, relaxed in a fixed cell", "program": "dft", "known_error": "In 25 pure metals the vacancy's energy was 0.3 eV from the measured one on average and up to 1.1 eV off; no alloy or metallic compound was checked, and of magnetic compounds only two oxides, whose O vacancies were 0.3 and 0.9 eV too high."}, "notes": ["It is in a supercell of 72 atoms that repeats every 10.0 Å.", "In the compound the chemical potential of S is at most its element's, and wherever it is lower, the vacancy costs less by as much."], "values": {"formation_energy_with_its_atom_put_in_its_element_eV": 2.72, "the_same_with_no_atom_moved_eV": 2.88, "element_as": "orthorhombic S₈ (space group Fddd)", "change_of_net_moment_muB": 0.0}, "structure": {"cell": {"a": 3.325, "c": 11.542}, "sites": [["Nb", "4f", "1/3", "2/3", 0.5941], ["C", "2a", 0, 0, 0], ["S", "2c", "1/3", "2/3", 0.25]], "relaxed_in": "r²SCAN", "starting_structure": "a calculated one from the Materials Project"}, "ground_state": {"method": "r²SCAN", "program": "dft", "energy_above_hull_meV_per_atom": 18, "magnetic_order": "none"}, "notes_on_the_results": {"notes": ["Relaxing moves the nearest atoms: 6 Nb by under 0.01 Å.", "A learned potential (PET-OMat) gave DFT its first guess, and found no other low minimum by pushing the atoms around this vacancy."]}, "run_times": {"this_property": ["The learned potential PET-OMat, relaxations of a supercell with a vacancy (71 atoms, 1 defect position): 37 s on 16 vCPUs (AMD EPYC).", "r²SCAN relaxation in a fixed cell, 2 runs (3×3×3 k-mesh, 5 steps): 38 s (72 atoms) and 43 s (71 atoms) on 16 vCPUs (AMD EPYC).", "r²SCAN single point, 4 runs (71 atoms): from 22 s (3×3×3 k-mesh) to 65 s (180 k-points) on 16 vCPUs (AMD EPYC), summing to 2.9 min.", "r²SCAN single point, 2 runs (8 atoms): 8 s (243 k-points) and 19 s (1,620 k-points) on 4 vCPUs (AMD EPYC).", "Together these used 79 vCPU-minutes.", "Its runs, timed or not, include those on the perfect crystal, but not any shared ones behind its element's energy."]}}